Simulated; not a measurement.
{"series": "Loss of dmamp from M(dmamp)3 as a radical, in the gas", "what_changes": "the central atom, M", "about": "These values are gathered from the members' own records, and the series may have further members that aren't given here. A pair of members is compared in the methods that have both. The methods disagree on it if two put it in opposite orders, each by more than any stated margin, and it's otherwise too close to tell if one is within that margin. Signs are counted likewise. A percentage is null where the mean size is within the margin. Agreement between methods doesn't show that they're right.", "quantities": [{"quantity": "the reaction's enthalpy at 298 K, in kJ/mol", "methods_and_checks": [{"for": ["Sc(dmamp)3", "Y(dmamp)3", "La(dmamp)3", "Cr(dmamp)3", "Fe(dmamp)3", "Co(dmamp)3", "Ir(dmamp)3"], "about": "Single points, in Gaussian bases, on PBE0-D3(BJ) structures, with shared vibrational and spin–orbit terms. CCSD(T) is in a triple-zeta basis, with MP2's correction to quadruple zeta. A member may never have been made. The check that follows covers only the members that are marked as within it. On 30 measured transition metals' bond enthalpies (nearly all to F, Cl or methyl, and none of them to Zr or Hf), ωB97M-V is off by a mean of 18 kJ/mol (4.8%), and passes the marks that were set beforehand."}, {"for": ["Al(dmamp)3", "Ga(dmamp)3", "In(dmamp)3"], "about": "Single points, in Gaussian bases, on PBE0-D3(BJ) structures, with shared vibrational and spin–orbit terms. CCSD(T) is in a triple-zeta basis, with MP2's correction to quadruple zeta. A member may never have been made. The check that follows covers only the members that are marked as within it. On 36 measured main-group bond enthalpies (nearly all to H, halogens or alkyls, and none of them to Ga or In), ωB97M-V is off by a mean of 10 kJ/mol (3.1%), and passes the marks that were set beforehand."}], "members": [{"member": "Sc(dmamp)3", "note": "Without the double hybrid the functionals' values of the reaction energy still span 65 kJ/mol, and no CCSD(T) decides between them.", "ωB97M-V": 546.3, "PBE0-D3(BJ)": 497.2, "r²SCAN-D4": 480.9, "ωB97M(2)": 541.0}, {"member": "Y(dmamp)3", "note": "Without the double hybrid the functionals' values of the reaction energy still span 68 kJ/mol, and no CCSD(T) decides between them.", "ωB97M-V": 552.1, "PBE0-D3(BJ)": 500.1, "r²SCAN-D4": 484.5, "ωB97M(2)": 537.5}, {"member": "La(dmamp)3", "note": "Without the double hybrid the functionals' values of the reaction energy still span 64 kJ/mol, and no CCSD(T) decides between them.", "ωB97M-V": 527.1, "PBE0-D3(BJ)": 482.5, "r²SCAN-D4": 463.0, "ωB97M(2)": 514.9}, {"member": "Cr(dmamp)3", "ωB97M-V": 297.0, "PBE0-D3(BJ)": 261.0, "r²SCAN-D4": 277.6, "ωB97M(2)": 312.9}, {"member": "Fe(dmamp)3", "note": "The methods disagree on the spin of Fe(dmamp)2: the triplet is lower in ωB97M(2). Every value is for the quintet.", "ωB97M-V": 256.0, "PBE0-D3(BJ)": 243.7, "r²SCAN-D4": 261.4, "ωB97M(2)": 264.2}, {"member": "Co(dmamp)3", "note": "The methods disagree on the spin of Co(dmamp)3: the triplet is lower in ωB97M(2). Every value is for the quintet.", "ωB97M-V": 145.5, "PBE0-D3(BJ)": 153.1, "r²SCAN-D4": 144.9, "ωB97M(2)": 115.3}, {"member": "Ir(dmamp)3", "note": "Without the double hybrid the functionals' values of the reaction energy still span 52 kJ/mol, and no CCSD(T) decides between them.", "ωB97M-V": 219.8, "PBE0-D3(BJ)": 182.6, "r²SCAN-D4": 167.5, "ωB97M(2)": 233.1}, {"member": "Al(dmamp)3", "ωB97M-V": 527.4, "PBE0-D3(BJ)": 469.2, "r²SCAN-D4": 453.4, "ωB97M(2)": 509.2}, {"member": "Ga(dmamp)3", "ωB97M-V": 402.7, "PBE0-D3(BJ)": 366.0, "r²SCAN-D4": 344.5, "ωB97M(2)": 403.5}, {"member": "In(dmamp)3", "ωB97M-V": 364.3, "PBE0-D3(BJ)": 324.1, "r²SCAN-D4": 306.8, "ωB97M(2)": 365.2}], "agreement": {"margin": 4.0, "all methods": {"on_each_member's_sign": {"agree": 10, "disagree": 0}, "on_each_pair's_order": {"agree": 43, "disagree": 0, "too_close_to_tell": 2}}, "PBE0-D3(BJ) against ωB97M-V": {"on_each_member's_sign": {"agree": 10, "disagree": 0}, "on_each_pair's_order": {"agree": 43, "disagree": 0, "too_close_to_tell": 2}, "mean_difference": -35.9, "mean_absolute_difference_as_percent_of_the_mean_size": 9.7, "mean_absolute_difference_in_changes_between_members_as_percent_of_their_mean_size": 12.0}, "r²SCAN-D4 against ωB97M-V": {"on_each_member's_sign": {"agree": 10, "disagree": 0}, "on_each_pair's_order": {"agree": 43, "disagree": 0, "too_close_to_tell": 2}, "mean_difference": -45.4, "mean_absolute_difference_as_percent_of_the_mean_size": 12.1, "mean_absolute_difference_in_changes_between_members_as_percent_of_their_mean_size": 18.1}, "ωB97M(2) against ωB97M-V": {"on_each_member's_sign": {"agree": 10, "disagree": 0}, "on_each_pair's_order": {"agree": 43, "disagree": 0, "too_close_to_tell": 2}, "mean_difference": -4.14, "mean_absolute_difference_as_percent_of_the_mean_size": 3.1, "mean_absolute_difference_in_changes_between_members_as_percent_of_their_mean_size": 9.9}}}]}